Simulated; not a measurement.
{"formula": "Ba2CoReO6", "space_group": "Fm-3m", "property": "band gap and magnetic moments under pressure", "method": {"name": "r²SCAN+U (U = 2.3 eV on Co), from cells of slightly less and more volume with the shape and atoms relaxed, at 0 K", "program": "dft", "known_error": "In our tests of r²SCAN on nine mostly stiff crystals without moments, the gap's dE/d ln V was on average 1.0 eV from the measured one and its dE/dP 7 meV per GPa, though a soft crystal's error per GPa can be many times that, and those tests say nothing of a magnet's slopes."}, "notes": ["The slopes leave out spin–orbit coupling, which can change them.", "The remaining notes are on the crystal's structure and ground state.", "The magnetic orders were compared without spin–orbit coupling, which is strong on Re, and can change which is lowest.", "r²SCAN+U can choose the wrong magnetic order, or give one to a crystal that really has none."], "caution": "Some of these results are doubtful; see the notes after them.", "structure": {"cell": {"a": 8.095}, "sites": [["Ba", "8c", 0.25, 0.25, 0.25], ["Co", "4a", 0, 0, 0], ["Re", "4b", 0.5, 0.5, 0.5], ["O", "24e", 0.2625, 0, 0]], "relaxed_in": "r²SCAN+U (U = 2.3 eV on Co)", "starting_structure": "a calculated one from the Materials Project"}, "values": {"gap_slope_with_pressure_meV_per_GPa": -2.1, "gap_slope_with_log_volume_eV": 0.3, "least_direct_gap_slope_with_log_volume_eV": 0.3, "log_moment_slope_with_log_volume": 0.1, "hydrostatic_bulk_modulus_GPa": 141}, "ground_state": {"method": "r²SCAN+U", "program": "dft", "energy_above_hull_meV_per_atom": 12, "band_gap_eV": 0.13, "band_gap_with_spin_orbit_eV": 0.11, "magnetic_order": "ferrimagnetic"}, "notes_on_the_results": {"notes": ["With 1% less and more volume (steps of 0.01 in ln V), and the shape and atoms relaxed, in the same magnetic order, the pressure changes by +1.45 and −1.37 GPa, which is a bulk modulus of 141 GPa.", "The r²SCAN+U gap changes by −2 meV when squeezed and by +4 meV when stretched, so dE/d ln V is 0.30 eV and dE/dP is −2.1 meV per GPa.", "The gap stays direct, so the least direct gap has nearly the same slope.", "The integral of the spin density's size, which is 0.37 μB per atom, changes by −0.10% when squeezed and by +0.10% when stretched, so d ln m/d ln V is 0.10. The net moment doesn't change.", "A slope of under 1 eV in the volume is within the method's error, so even its sign is unsure.", "The remaining notes are on the crystal's structure and ground state.", "The lowest calculated mixture of competing phases rests on the fitted energy of Co, with which that metal's compounds are usually off by 0.1 eV for each of its atoms, and seldom by over 0.3. Alloys and other metal-rich compounds of Co are left out in r²SCAN+U, and one of them might lower the mixture.", "The crystal has moments on Re, which has no U, and in our tests on such compounds so narrow a gap in r²SCAN+U was typically a seventh of HSE06's."]}, "run_times": {"this_property": ["r²SCAN+U relaxation in a fixed cell, 5 runs (10 atoms, 7×7×7 k-mesh, spin-polarised): from 10 s (1 step) to 17 s (4 steps) on 16 vCPUs (AMD EPYC), summing to 73 s.", "r²SCAN+U single point with band energies, 3 runs (10 atoms, 7×7×7 k-mesh, bands at 117 k-points, spin-polarised): 15 to 17 s each on 16 vCPUs (AMD EPYC), summing to 48 s.", "Together these used 32 vCPU-minutes."]}}